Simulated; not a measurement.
{"formula": "Rb2SnSeS2", "space_group": "C2/m", "property": "Mössbauer parameters", "of": {"nucleus": "119Sn"}, "method": {"name": "r²SCAN+rVV10", "program": "dft", "known_error": "In our tests its isomer shifts missed 27 measured ones by 0.12 mm/s on average, and its splittings were typically a quarter off, and too large for tin(II)."}, "notes": ["The parameters are for atoms at rest. Velocities are for the γ ray of 23.87 keV. The splitting has the sign of eQVzz, for the excited level's tabulated quadrupole moment Q of −132 mb (Stone, IAEA, INDC(NDS)-0833, 2021).", "The isomer shift is against CaSnO₃ or SnO₂, from the density at the nucleus by a straight line that is fitted to the measured shifts of 27 sites. How well it ranks similar crystals hasn't been tested.", "Spin–orbit coupling is left out, which can move the gradients at and beside Sn. In our tests it moved some heavy elements' by next to nothing, and Bi's in Bi₂Se₃ by over half.", "Where the asymmetry is near 1, the signs and Vzz's axis say little.", "The remaining notes are on the crystal's structure and ground state.", "The gap in r²SCAN+rVV10 is typically 20 to 30% too narrow, by our tests."], "values": {"sites": {"Sn": {"isomer_shift_mm_per_s": 1.36, "quadrupole_splitting_mm_per_s": 1.28, "Vzz_1e21_V_per_m2": -13.8, "asymmetry": 0.84, "Vzz_axis": "at 28° to its shortest bond (to S)"}}}, "structure": {"cell": {"a": 13.99, "b": 7.031, "c": 10.018, "beta": 125.85}, "sites": [["Rb", "4i", 0.0781, 0, 0.3639], ["Rb", "4i", 0.3002, 0, 0.1711], ["Sn", "4i", 0.3748, 0, 0.8071], ["Se", "4i", 0.3858, 0, 0.5705], ["S", "4g", 0, 0.2415, 0], ["S", "4i", 0.1938, 0, 0.7711]], "relaxed_in": "r²SCAN+rVV10", "starting_structure": "a calculated one, made by putting other elements into a structure from the Materials Project or the Crystallography Open Database and relaxing it with the learned potential PET-OMat"}, "ground_state": {"method": "r²SCAN+rVV10", "program": "dft", "energy_above_hull_meV_per_atom": 0, "magnetic_order": "none"}, "notes_on_the_results": {"notes": ["By Löwdin's projections, Sn's valence shell holds 1.17 s and 2.05 p electrons, of which the p orbital along the axis of Vzz holds 0.72 electrons, and the two across it 0.67 each on average. These counts move charge from anions to cations, so they compare only between sites with like neighbours, and to about 0.03 electron. In our tests an imbalance of under 0.2 electron followed the gradient poorly. In a few test crystals an s electron was worth about +3.6 mm/s of shift, and a p electron −0.4."]}, "run_times": {"this_property": ["r²SCAN+rVV10 single point with electric field gradients (12 atoms, 108 k-points): 14 s on 16 vCPUs (Intel Xeon).", "r²SCAN+rVV10 single point (12 atoms, 108 k-points): 20 s on 16 vCPUs (Intel Xeon).", "Together these used 9.1 vCPU-minutes."]}}